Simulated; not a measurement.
{"formula": "AuMo6Se6", "space_group": "C2/m", "property": "optical response and colour of a metal", "method": {"name": "r²SCAN+rVV10", "program": "dft", "known_error": "In our tests on 21 metals, its reflectance near 633 nm missed the measured one by 4 percentage points in the median, but by 19 to 28 in copper, TiN and AuAl₂, and in an earlier test by 38 in VN."}, "notes": ["The spectrum is that of independent particles, without local fields or spin–orbit coupling. The free electrons' damping isn't calculated, but taken as 0.1 eV. The transitions between bands are smeared by 0.1 eV, and their lifetimes, which would smooth peaks and dips, are left out.", "A reflectance is a flat surface's at normal incidence, and the colour is that of its mirror reflection in daylight. They and ε are means over polarisations. The film is free-standing and has that mean ε, and the sunlight is AM1.5G. The sphere is far smaller than the wavelength, and a value for a range is a mean over photon energy.", "Local fields would change ε most for light polarised perpendicular to its layers.", "The lowest plasmon is taken as the first energy at which ε₁ rises through zero with an ε₂ under 2, or under 5 if that zero is sharp. The strongest peak of energy loss can lie far higher. Over 8 eV ε₁ often grazes zero, so the plasmon can be many eV wide, and another zero could have counted. Its energy hasn't been tested against measurement."], "values": {"unscreened_plasma_energy_of_free_electrons_eV": 1.44, "least_unscreened_plasma_energy_over_polarisations_eV": 0.59, "polarisation_of_plasmon_and_onset": "in the direction in which the crystal conducts best", "lowest_plasmon_eV": 20.69, "interband_onset_eV": null, "reflectance_percent": {"450 nm": 45, "550 nm": 43, "633 nm": 42, "650 nm": 41}, "permittivity_at_633_nm": {"ε1": 20, "ε2": 9.4}, "interband_ε2": {"0.5 eV": 6.7, "0.75 eV": 4.9, "1 eV": 2.7, "1.25 eV": 3.7, "1.5 eV": 6.1, "2 eV": 10, "3 eV": 16, "5 eV": 12}, "colour_CIELAB": {"L*": 71, "a*": 0, "b*": -2, "C*": 3}, "sunlight_absorbed_by_an_opaque_piece_percent": 59, "daylight_through_a_10_nm_film_percent": 26, "width_of_hyperbolic_range_eV": 0.0, "absorption_of_a_small_sphere_in_water_um2_per_um3": {"400 to 700 nm": 6.1, "700 to 1350 nm": 1.7}, "mean_interband_ε2_from_800_to_2500_nm": 4.6}, "structure": {"cell": {"a": 16.332, "b": 4.471, "c": 8.809, "beta": 118.91}, "sites": [["Au", "2a", 0, 0, 0], ["Mo", "4i", 0.1431, 0, 0.3815], ["Mo", "4i", 0.2916, 0, 0.6971], ["Mo", "4i", 0.3143, 0, 0.4189], ["Se", "4i", 0.124, 0, 0.6575], ["Se", "4i", 0.1721, 0, 0.0996], ["Se", "4i", 0.4595, 0, 0.72]], "relaxed_in": "r²SCAN+rVV10", "starting_structure": "a guess, made by putting other elements into a known structure and scaling its cell"}, "ground_state": {"method": "r²SCAN+rVV10", "program": "dft", "energy_above_hull_meV_per_atom": 117, "magnetic_order": "none"}, "notes_on_the_results": {"notes": ["The free electrons' plasma energy is 1.44 eV (2.1 along b, 1.3 at 55° from c and 0.6 at 26° from a). The plasmon is given for light polarised in the direction in which the crystal conducts best. That polarisation's ε₁ first rises through zero at 0.36 eV, but with an ε₂ of 13 that is too damped to count as a plasmon. The lowest zero that is sharp, or has little loss, is the plasmon at 20.69 eV.", "Up to 8 eV, the mean ε₂ of the transitions between bands has local peaks of 7.4 at 0.6 eV and 18 at 2.6 eV. For light polarised in the direction in which the crystal conducts best, the ε₂ of the transitions between bands is already over 1 at 0.3 eV, the lowest energy that is looked at, so no onset is given. A clear window, in which it stays under 1 just above the plasmon, is looked for only where the plasmon lies under 5 eV.", "At 633 nm, by axis, ε is 13 + 6.2i at 21° from c, 15 + 10i at 50° from a and 31 + 12i along b. Depending on the polarisation, the reflectance runs from 35 to 50%, a contrast of 16 points by the unrounded values.", "The absorption of a small sphere of it in water has no strong, clear peak between 0.5 and 5 eV, but rises to 43 μm² per μm³ by 5 eV. The sphere's plasmon needs ε₁ near −3.5 and a small ε₂.", "From 3.97 eV to 5.49 eV, ε₁ is negative for one polarisation and positive for another, and that is the widest of several such stretches. But to count as hyperbolic it has to be larger in size than ε₂ in both, and no such range is 0.05 eV wide. Within that stretch it comes nearest at 4.85 eV, where ε is −2.8 + 11i along b and 3.8 + 14i at 19° from a."]}, "run_times": {"this_property": ["r²SCAN+rVV10 single point with independent-particle optics (13 atoms, 225 k-points, 210 bands, k·p interpolation between the k-points): 2.0 min on 16 vCPUs (Intel Xeon)."]}}